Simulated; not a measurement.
{"formula": "Ca2Zr3O8", "space_group": "C2/m", "property": "quasiparticle band gap", "method": {"name": "G₀W₀ from r²SCAN, without phonons or spin–orbit coupling, but for the values that name the coupling", "program": "dft", "known_error": "In our tests on 47 oxides of early transition metals, G₀W₀ from r²SCAN was nearly always too wide: by 0.3 eV on average against ten band gaps, and by 1.2 against 37 edges of absorption. With Ti, V or Cr that is probably partly because our basis is incomplete."}, "notes": ["For the gap with spin–orbit coupling, each band edge is moved as the coupling moves it in r²SCAN.", "Excitons absorb light below this gap: by some tens of meV in a covalent semiconductor, by up to several tenths of an eV in an oxide, and by 1 to 4 eV where molecular ions or separate groups, such as NO₂⁻ or VO₄³⁻, hold them.", "The DFT code gives the quasiparticle levels, and our own scripts extrapolate them in plane waves and k-points and interpolate them onto a denser mesh of k-points.", "Coordinates of k are in the reciprocal axes of the conventional cell."], "caution": "Some of these results are doubtful; see the notes after them.", "structure": {"cell": {"a": 11.301, "b": 6.514, "c": 5.422, "beta": 111.2}, "sites": [["Ca", "4i", 0.2799, 0, 0.849], ["Zr", "2a", 0, 0, 0], ["Zr", "4h", 0, 0.2639, 0.5], ["O", "4i", 0.1017, 0, 0.4138], ["O", "4i", 0.3968, 0, 0.5687], ["O", "8j", 0.1109, 0.2185, 0.8974]], "relaxed_in": "r²SCAN", "starting_structure": "a calculated one from the Open Quantum Materials Database"}, "values": {"band_gap_eV": 6.15, "gap_type": "indirect", "valence_top_at": "near k = (0, 0.58, 0)", "conduction_bottom_at": "zone-boundary point k = (0, 0, 0.5)", "least_direct_gap_eV": 6.25, "least_direct_gap_at": "near k = (0.23, 0, −0.5)", "numerical_error_eV": 0.08, "quasiparticle_weight_at_valence_top": 0.77, "quasiparticle_weight_at_conduction_bottom": 0.82, "gap_between_the_same_states_in_r²SCAN_eV": 4.33, "gap_between_the_same_states_with_bare_exchange_eV": 14.6, "band_gap_with_spin_orbit_eV": 6.15, "least_direct_gap_with_spin_orbit_eV": 6.25}, "ground_state": {"method": "r²SCAN", "program": "dft", "energy_above_hull_meV_per_atom": 59, "band_gap_eV": 4.33, "magnetic_order": "none"}, "notes_on_the_results": {"notes": ["In r²SCAN the valence-band top is at a point near k = (0.01, 0.49, 0.49), where G₀W₀'s band is too near its own top to tell which is higher.", "On 30 k-points, with the screening and the empty bands cut off at 100 eV, G₀W₀'s gap is an unconverged 5.82 eV. Extrapolating the mesh, from 16 and 30 points, changes that by −0.01 eV. Extrapolating the basis, by runs with harder PAW files and cutoffs of up to 260 eV on a coarser mesh, and by a remainder that is fitted to higher cutoffs in small cells, changes it by +0.34 eV. An edge lies between the mesh's points, where the correction is interpolated. The numerical error is about ±0.08 eV, mostly from the basis.", "Spin–orbit coupling changes r²SCAN's gap by under 0.02 eV.", "The remaining notes are on the crystal's structure and ground state.", "Learned potentials relaxed some other structures of this formula and put them higher, and DFT didn't calculate them, so one may still be lower."]}, "run_times": {"this_property": ["G₀W₀@r²SCAN quasiparticle energies with their ground state, 4 runs (13 atoms): from 12 s (6 k-points, 474 bands, 100 eV screening cutoff) to 40 s (6 k-points, 947 bands, 165 eV screening cutoff) on 4 vCPUs (AMD EPYC), summing to 97 s.", "G₀W₀@r²SCAN quasiparticle energies with their ground state, 2 runs (13 atoms): 12 s (30 k-points, 474 bands, 100 eV screening cutoff) and 30 s (6 k-points, 1,823 bands, 260 eV screening cutoff) on 16 vCPUs (AMD EPYC).", "r²SCAN single point with band energies, 2 runs (13 atoms, 60 k-points): 4 s (bands at 2 k-points) and 5 s (bands at 10 k-points) on 4 vCPUs (Intel Xeon 6975P-C).", "r²SCAN+SOC single point with band energies (13 atoms, 60 k-points, with a search for the band edges over many further k-points): 43 s on 4 vCPUs (Intel Xeon Platinum 8259CL).", "Together these used 21 vCPU-minutes."]}}